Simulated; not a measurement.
{"formula": "La2IrTe", "space_group": "R3m", "property": "plasma frequency and Fermi velocity", "method": {"name": "r²SCAN+rVV10", "program": "The DFT code and BoltzTraP2 26.3.1", "known_error": "In our tests on 28 metals, its plasma frequencies missed the measured ones by 13% in the median and were mostly too high, most of all in the magnets Fe and FeSn, at 1.7 and 2.6 times the measured."}, "notes": ["BoltzTraP2 interpolated the bands from 213 irreducible k-points. The sums over the Fermi surface are at 300 K, without spin–orbit coupling. The plasma frequency is Drude's, unscreened. All electrons are taken to have one mean free path λ, which isn't calculated. Correlations that make electrons heavier are left out."], "caution": "The crystal's structure or ground state is in some doubt; see the notes after the results.", "values": {"plasma_frequency_eV": 2.69, "rms_fermi_velocity_1e5_m_per_s": 3.23, "resistivity_times_mean_free_path_1e-16_ohm_m2": 23.1, "lowest_plasma_frequency_eV": 2.68, "highest_plasma_frequency_eV": 2.73, "resistivity_times_mean_free_path_along_best_axis_1e-16_ohm_m2": 22.7, "resistivity_times_mean_free_path_along_worst_axis_1e-16_ohm_m2": 23.9}, "structure": {"cell": {"a": 4.254, "c": 23.103}, "sites": [["La", "3a", 0, 0, 0], ["La", "3a", 0, 0, 0.1956], ["Ir", "3a", 0, 0, 0.5974], ["Te", "3a", 0, 0, 0.7646]], "relaxed_in": "r²SCAN+rVV10", "starting_structure": "a calculated one from the Alexandria database"}, "ground_state": {"method": "r²SCAN+rVV10", "program": "dft", "energy_above_hull_meV_per_atom": 72, "magnetic_order": "none"}, "notes_on_the_results": {"notes": ["The plasma frequency is 2.68 eV in the ab plane and 2.73 along c, with a root mean square of 2.69. On their own k-mesh, these sums have 0.80 states per eV and atom at the Fermi level.", "The resistivity times λ is 22.7 × 10⁻¹⁶ Ω m² in the ab plane and 23.9 along c, with a harmonic mean of 23.1.", "The remaining notes are on the crystal's structure and ground state.", "Another structure of this formula, one from Alexandria in space group R-3m, lies 51 meV per atom below the crystal."]}, "run_times": {"this_property": ["r²SCAN+rVV10 single point with band energies, 2 runs (4 atoms, 400 k-points): 24 s (bands at 80 k-points) and 38 s (bands at 213 k-points) on 4 vCPUs (Intel Xeon).", "r²SCAN+rVV10 single point with band energies (4 atoms, 400 k-points, bands at 320 k-points): 20 s on 16 vCPUs (Intel Xeon).", "BoltzTraP2, band interpolation and Boltzmann transport, 2 runs (4 atoms, 2 bands): 3 s (80 irreducible k-points) and 3 s (213 irreducible k-points) on 4 vCPUs (AMD EPYC).", "Together these used 9.9 vCPU-minutes."]}}